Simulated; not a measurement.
{"formula": "TmCuB5O10", "space_group": "Ibam", "property": "band gap", "method": {"name": "HSE06, without phonons or spin–orbit coupling", "program": "our DFT code", "known_error": "In our tests on nine magnetic oxides of copper, HSE06's gap was always wider than the measured one, by 1.4 eV on average."}, "notes": ["The least direct gap is taken within one spin.", "HSE06's band edges were sought on its k-mesh, at points where the ground state's bands lie at or near their edges, and where its own levels pointed to a narrower gap. So a place that symmetry doesn't fix is usually taken from those bands, and is only rough.", "Real 4f levels can lie within the gap, and absorb light below it.", "Excitations within a partly filled d shell can absorb light far below this gap.", "Coordinates of k are in the reciprocal axes of the conventional cell.", "The remaining notes are on the crystal's structure and ground state.", "Tm is calculated as trivalent, with its 4f electrons held in the core, so their moment and levels are left out. Its PAW file is pslibrary's, regenerated with an added f projector that was set by agreement with VASP.", "Tm's empty 4f level may really lie below the conduction band, and narrow the gap.", "r²SCAN can choose the wrong magnetic order, or give one to a crystal that really has none."], "caution": "The crystal's structure or ground state is in some doubt; see the notes after the results.", "values": {"band_gap_eV": 4.4, "gap_type": "between opposite spins", "valence_top_at": "Γ", "conduction_bottom_at": "near k = (0, 0.54, 0)", "least_direct_gap_eV": 4.62, "least_direct_gap_at": "Γ", "sizes_of_the_largest_moments_within_atomic_spheres_μB": {"Cu": 0.78}}, "structure": {"cell": {"a": 6.164, "b": 8.478, "c": 12.6}, "sites": [["Tm", "4a", 0, 0, 0.25], ["Cu", "4c", 0, 0, 0], ["B", "4b", 0.5, 0, 0.25], ["B", "16k", 0.1175, 0.308, 0.0992], ["O", "8j", 0.1486, 0.3751, 0], ["O", "16k", 0.0639, 0.1556, 0.1119], ["O", "16k", 0.1513, 0.4052, 0.1863]], "relaxed_in": "r²SCAN", "starting_structure": "a measured one from the Crystallography Open Database"}, "ground_state": {"method": "r²SCAN", "program": "our DFT code", "energy_above_hull_meV_per_atom": 22, "band_gap_eV": 1.76, "magnetic_order_without_4f_moments": "ferromagnetic", "kind_of_order_is_decided_in_this_method": false}, "notes_on_the_results": {"notes": ["The valence top is in the majority spin, and the conduction bottom in the other.", "The remaining notes are on the crystal's structure and ground state.", "The crystal's relaxation began in space group Iba2 with 34 atoms in the primitive cell, and ended within 0.03 Å of the higher symmetry of space group Ibam.", "The magnetic order is undecided, since the lowest states are too close to rank with confidence.", "The gap depends on the order: in r²SCAN and on the same k-points, another state, with opposed spins and no net moment, has a gap that is 0.12 eV wider."]}, "run_times": {"this_property": ["Our DFT code, HSE06 single point with band energies (34 atoms, 32 k-points, bands at 4 k-points, spin-polarised): 8.3 min on 16 vCPUs (AMD EPYC)."]}}